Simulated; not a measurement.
{"formula": "ScMg2Au4Zn", "space_group": "R-3m", "property": "electric field gradients and quadrupole couplings", "method": {"name": "r²SCAN", "program": "dft", "known_error": "These runs use's own PAW data, which differ from the ground state's."}, "notes": ["The gradients are for atoms at rest. Vzz is the tensor's principal value of largest size. A coupling is the size of eQVzz/h, for the isotope's tabulated quadrupole moment Q (Stone, IAEA, INDC(NDS)-0833, 2021). A site's number counts its element's sites in the structure's order.", "Spin–orbit coupling is left out, which can move the gradients at and beside Au. In our tests it moved some heavy elements' by next to nothing, and Bi's in Bi₂Se₃ by over half."], "caution": "Some of these results are doubtful; see the notes after them.", "structure": {"cell": {"a": 4.623, "c": 22.736}, "sites": [["Sc", "3a", 0, 0, 0], ["Mg", "6c", 0, 0, 0.2483], ["Au", "6c", 0, 0, 0.1249], ["Au", "6c", 0, 0, 0.3801], ["Zn", "3b", 0, 0, 0.5]], "relaxed_in": "r²SCAN", "starting_structure": "a calculated one from the Alexandria database"}, "values": {"sites": {"Sc": {"Vzz_1e21_V_per_m2": -0.84, "asymmetry": 0.0, "isotope": "45Sc", "quadrupole_coupling_size_MHz": 4.48, "highest_NQR_line_MHz": 0.959}, "Mg": {"Vzz_1e21_V_per_m2": 0.49, "asymmetry": 0.0, "isotope": "25Mg", "quadrupole_coupling_size_MHz": 2.34, "highest_NQR_line_MHz": 0.702}, "Au1": {"Vzz_1e21_V_per_m2": 7.26, "asymmetry": 0.0, "Vzz_axis": "along c (along its bonds to Mg and Sc)", "isotope": "197Au", "quadrupole_coupling_size_MHz": 96.1, "highest_NQR_line_MHz": 48.0}, "Au2": {"Vzz_1e21_V_per_m2": -3.2, "asymmetry": 0.0, "Vzz_axis": "along c (along its bonds to Mg and Zn)", "isotope": "197Au", "quadrupole_coupling_size_MHz": 42.3, "highest_NQR_line_MHz": 21.1}, "Zn": {"Vzz_1e21_V_per_m2": -0.34, "asymmetry": 0.0, "isotope": "67Zn", "quadrupole_coupling_size_MHz": 0.997, "highest_NQR_line_MHz": 0.299}}}, "ground_state": {"method": "r²SCAN", "program": "dft", "energy_above_hull_meV_per_atom": 64, "magnetic_order": "none"}, "notes_on_the_results": {"notes": ["By Löwdin's projections in the DFT code, Au1's d orbitals hold 9.78 electrons, and dxy + dx²−y² − (dxz + dyz)/2 − dz² is +0.03, with z along the axis of Vzz; Au2's d orbitals hold 9.73 electrons, and dxy + dx²−y² − (dxz + dyz)/2 − dz² is −0.01, with z along the axis of Vzz. These counts move charge from anions to cations, so they compare only between sites with like neighbours, and to about 0.03 electron. A positive imbalance makes Vzz more positive, but uneven p orbitals, which aren't counted, often outweigh it.", "The gradient at Au1 and Au2 is less sure than the known error says. Those of linear gold(I) were 11 to 38% too small, and those of square-planar gold(III) up to 1.9 mm/s off, most of all where the measured one is near zero.", "At Sc, Mg and Zn, a coarser mesh of k-points may change the gradient by up to a quarter, or by 0.04 × 10²¹ V/m² where it is small."]}, "run_times": {"this_property": ["r²SCAN single point with electric field gradients (8 atoms, 2,916 k-points): 60 s on 4 vCPUs (Intel Xeon).", "r²SCAN single point with electric field gradients on a coarser k-mesh as a check (8 atoms, 1,372 k-points): 79 s on 4 vCPUs (Intel Xeon).", "r²SCAN single point (8 atoms, 784 k-points): 18 s on 4 vCPUs (AMD EPYC).", "Together these used 10 vCPU-minutes."]}}